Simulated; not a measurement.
{"formula": "YAsO4", "space_group": "I4_1/amd", "property": "relaxed structure and ground state", "method": {"name": "rev-vdW-DF2", "program": "VASP 6.6.1", "in_general": "The crystal is relaxed with density functional theory in VASP, a plane-wave PAW code, using rev-vdW-DF2, a nonlocal van der Waals functional, with spin. DFT starts from a learned potential's guess (PET-MAD or PET-OMat) where that lies near the starting structure, and from the starting structure too where the guess goes far. A few collinear magnetic orders are tried wherever a moment survives, and the relaxation keeps the starting symmetry unless such an order lowers it. All this is at 0 K, for perfectly ordered crystals, without zero-point energy, spin–orbit coupling or a Hubbard U. VASP gives the energies, forces and stresses, and our own optimiser moves the atoms and the cell, with the stress corrected for the finite cutoff."}, "structure": {"origin_choice": 2, "cell": {"a": 7.08, "c": 6.325}, "sites": [["Y", "4a", 0, 0.75, 0.125], ["As", "4b", 0, 0.25, 0.375], ["O", "16h", 0, 0.0681, 0.199]], "relaxed_in": "rev-vdW-DF2", "starting_structure": "a calculated one from the Materials Project", "before_relaxation": {"space_group": "I4_1/amd", "origin_choice": 2, "cell": {"a": 7.068, "c": 6.311}, "sites": [["Y", "4a", 0, 0.75, 0.125], ["As", "4b", 0, 0.25, 0.375], ["O", "16h", 0, 0.0682, 0.2]]}}, "values": {"volume_Å3_per_atom": 13.21, "density_g_per_cm3": 4.77, "formation_energy_eV_per_atom": -2.529, "band_gap_eV": 3.93, "least_direct_gap_eV": 3.93, "magnetic_order": "none"}, "notes_on_the_results": {"notes": ["Relaxed YAsO₄: space group I4_1/amd, 12 atoms in the primitive cell, 13.21 Å³ per atom, 4.77 g/cm³", "Neighbours: Y has 8 O (4 at 2.30 and 4 at 2.42 Å). As has 4 O at 1.70 Å [AsO₄ tetrahedron, angles 98 to 115°]. O has 1 As at 1.70 Å and 2 Y at 2.30 and 2.42 Å. The shortest Y–Y distance is 3.88 Å.", "Formation energy: −2.529 eV per atom, from hcp Y (space group P6_3/mmc), grey As (space group R-3m) and O₂ molecules.", "Magnetism: no moments survive from a start with parallel spins.", "Band gap (rev-vdW-DF2): 3.93 eV, direct, at Γ."]}, "run_times": {"this_calculation": ["VASP, rev-vdW-DF2 single point, 2 runs (12 atoms): 37 s (3×3×3 k-mesh, spin-polarised, light settings) and 74 s (5×5×5 k-mesh) on 16 vCPUs.", "The learned potential PET-OMat, finite-difference Hessian to precondition DFT's relaxation (12 atoms): 9 s on 4 vCPUs (AMD EPYC).", "VASP, rev-vdW-DF2 relaxation (12 atoms, 3×3×3 k-mesh, 4 steps): 97 s on 16 vCPUs (Intel Xeon).", "VASP, rev-vdW-DF2 single point with band energies (12 atoms, 4×4×4 k-mesh, bands at 79 k-points): 3.0 min on 16 vCPUs (AMD EPYC).", "Together these used 1.7 vCPU-hours."]}}